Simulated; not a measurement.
{"reaction": "HfCp(NMe2)3 + HF → HfCpF(NMe2)2 + HNMe2", "what": "Exchange of NMe2 in (cyclopentadienyl)tris(dimethylamido)hafnium with HF, in the gas", "ligands": {"Cp": "cyclopentadienyl", "NMe2": "dimethylamido"}, "about": "Each species is calculated as one uncharged molecule in vacuum, in its lowest form found, whatever its form in a real solid, liquid or vapour. Molecules are chosen to fill series, and some have never been made.", "series": ["Exchange of NMe2 in MCp(NMe2)3 with HF, in the gas", "Exchange of NMe2 in HfCp(NMe2)3 with a co-reactant, in the gas"], "method": {"program": "The DFT code, in Gaussian basis sets, with all electrons and scalar relativity (X2C).", "structures": "Shapes, conformers and spins were searched with the learned potential OrbMol-v2. The lowest few of each spin were then relaxed in PBE0-D3(BJ), which also gave the harmonic vibrations. That used x2c-TZVPPall on C and H, and the energies' basis on other atoms.", "energies": "Single points on those structures, each with a search for lower electronic states, in x2c-TZVPPall (quadruple zeta from K on) with added diffuse functions, and with no counterpoise correction. Open shells are unrestricted, and so is a singlet where that lowers it. Each species has the spin that is lowest in ωB97M-V, which is the main method. ωB97M(2) is a double hybrid.", "CCSD(T)": "On restricted Hartree–Fock orbitals, in x2c-TZVPPall, plus MP2's change on going to x2c-QZVPPall with added diffuse functions. Hf to Hg instead have cc-pwCVTZ-PP and cc-pwCVQZ-PP, with core potentials. The valence is correlated, with any shells just under it, and the rest is frozen. It isn't extrapolated to a complete basis.", "thermal_terms": "An ideal gas at 1 bar, of rigid rotors with PBE0-D3(BJ)'s unscaled harmonic vibrations. The entropy of modes under about 100 cm⁻¹ is damped by Grimme's formula. Only one conformer counts, so entropies and free energies of floppy molecules are rough. All the methods share these terms, and the spin–orbit shift.", "charges_and_bond_orders": "Intrinsic charges and spin populations come from the DFT code's own form of intrinsic atomic orbitals, and bond orders are Wiberg–Mayer indices in similar orbitals.", "spin_orbit_coupling": "Its shift is that of self-consistent two-component PBE0, in a triple-zeta basis with spin–orbit core potentials on heavy atoms. A light degenerate radical has its first-order lowering instead, and a free F, Cl or Br atom has its hydride's shift plus that lowering (an atom's from the DFT code's built-in PBE atom)."}, "check_against_measurements": "This reaction counts as unchecked, as the check had too few cases like it. On 30 measured exchange enthalpies (nearly all the mean, per ligand, of replacing all of a centre's halides, methyls or hydrides with HF or water), ωB97M-V is off by a mean of 5 kJ/mol (11%), and passes the marks that were set beforehand.", "check_of_the_search": "Of 139 random reactions that were searched again, with 2.5 times the effort and other random starts, 0 of 263 species and 2 of 32 saddles came out over 4 kJ/mol lower. The largest fall in a barrier was 41 kJ/mol (13%). The reaction enthalpies moved by a mean of 0.1 kJ/mol (0.04%). That leaves out 1 whose repeat hadn't ended.", "products_less_reactants": {"enthalpy_at_298_K_kJ_per_mol": {"ωB97M-V": -116.4, "PBE0-D3(BJ)": -112.5, "r²SCAN-D4": -121.4, "ωB97M(2)": -110.9, "CCSD(T)": -112.1}, "agreement": "The 5 values agree on its sign. They span 10 kJ/mol, or 9% of ωB97M-V's.", "its_parts_kJ_per_mol": {"ωB97M-V electronic energy": -122.4, "spin–orbit shift": 0.3, "PBE0-D3(BJ) zero-point energy": 10.2, "heating to 298 K": -4.5}, "PBE0-D3(BJ)_entropy_at_298_K_J_per_mol_K": 32, "ωB97M-V_Gibbs_energy_at_1_bar_kJ_per_mol": {"298 K": -126, "500 K": -133, "700 K": -140}, "D3(BJ)_dispersion's_part_of_PBE0's_value_kJ_per_mol": 17.3}, "barrier": {"path": "One step, in the reactant's spin, in which one molecule of the co-reactant binds to the centre, and passes a hydrogen to the leaving ligand's donor atom. No other mechanism was searched, and one may be faster. Any complex of the two reactants isn't calculated here. Where a Lewis acid meets a base such as NH3 or H2O, the barrier from their complex can be higher by 100 kJ/mol or more.", "search": "It's the lowest found in 40 tries with the learned potential OrbMol-v2, refined in PBE0-D3(BJ). Only the potential's own saddle, which lies close by, was followed downhill to both sides.", "check_against_measurements": "This kind of step is unchecked, as the check had no such case. A check on 9 measured activation energies (of β-hydride elimination from alkyls of B, Al and Ga, and of the decay of SiH4, Si2H6 and GeH4) missed its marks, as only 5 gave a saddle in PBE0. With ωB97M-V added for such saddles, 9 of the same cases give one, and ωB97M-V is off by a mean of 10 kJ/mol (6.3%), and most on Si2H6, whose saddle lies under its products. Its changes between like molecules are 83% off, and too few are clear for a verdict.", "notes": ["The saddle lies below the separate reactants, which first bind to each other."], "from_the_separate_reactants_to_the_saddle_without_tunnelling": {"enthalpy_at_298_K_kJ_per_mol": {"ωB97M-V": -51.0, "PBE0-D3(BJ)": -52.6, "r²SCAN-D4": -58.8, "ωB97M(2)": -49.8, "CCSD(T)": -45.5}, "agreement": "The 5 values agree on its sign. They span 13 kJ/mol, or 26% of ωB97M-V's.", "its_parts_kJ_per_mol": {"ωB97M-V electronic energy": -50.5, "spin–orbit shift": 0.1, "PBE0-D3(BJ) zero-point energy": 6.3, "heating to 298 K": -6.9}, "PBE0-D3(BJ)_entropy_at_298_K_J_per_mol_K": -165, "ωB97M-V_Gibbs_energy_at_1_bar_kJ_per_mol": {"298 K": -2, "500 K": 31, "700 K": 64}, "D3(BJ)_dispersion's_part_of_PBE0's_value_kJ_per_mol": -10.4}, "saddle_in_PBE0-D3(BJ)": {"imaginary_wavenumber_cm⁻¹": 211, "breaking": [{"bond": "F–H", "length_Å": 1.13, "order": 0.39}, {"bond": "Hf–N", "length_Å": 2.195, "order": 0.57}], "forming": [{"bond": "N–H", "length_Å": 1.281, "order": 0.43}, {"bond": "Hf–F", "length_Å": 2.992, "order": 0.06}], "moving_hydrogen's_intrinsic_charge_e": 0.37, "centre's_intrinsic_charge_e": 1.39, "atoms_Å": "Hf 0.000 0.000 0.000; C 1.563 2.001 0.076; C 2.329 0.891 -0.342; C 1.855 0.481 -1.607; C 0.782 1.320 -1.959; C 0.600 2.259 -0.919; H 1.679 2.540 1.004; H 3.140 0.433 0.202; H 2.228 -0.350 -2.186; H 0.159 1.241 -2.836; H -0.155 3.030 -0.906; C -0.230 -1.367 2.533; N 0.670 -0.451 1.857; C 1.738 -0.072 2.741; H 0.301 -2.261 2.886; H -0.705 -0.899 3.406; H -1.026 -1.714 1.868; H 2.407 0.646 2.274; H 1.350 0.383 3.663; H 2.335 -0.944 3.044; C -0.877 -1.971 -2.124; N -0.283 -1.838 -0.809; C 0.278 -3.088 -0.363; H -1.327 -1.031 -2.450; H -0.135 -2.287 -2.872; H -1.672 -2.729 -2.116; H 1.025 -3.469 -1.075; H 0.768 -2.978 0.604; H -0.497 -3.863 -0.268; C -2.137 1.915 1.338; N -2.007 0.732 0.505; C -3.058 -0.229 0.822; H -1.994 1.677 2.398; H -1.396 2.666 1.062; H -3.130 2.367 1.228; H -2.968 -1.108 0.182; H -4.047 0.213 0.653; H -3.012 -0.553 1.867; F -2.118 0.984 -1.870; H -2.172 0.976 -0.742"}}, "rates": {"method": "Transition-state theory for this one path, with no tunnelling or recrossing, for a free precursor molecule in 100 Pa of the co-reactant. It's capped where the step or its reverse would outrun the collisions of hard spheres 5 Å across. Where the two bind by over about 90 kJ/mol, most of the precursor can be held as their complex, and reacts more slowly than this. It's the forward rate alone, in the high-pressure limit, so a small molecule at a reactor's pressure can be far slower, and a surface far faster. The rates aren't checked against measurements, and an error of 10 kJ/mol changes one 8-fold at 300 °C. The methods share their entropies, whose error can be tenfold too, and isn't in the spread.", "200 °C": {"log10_of_the_rate_per_s": {"ωB97M-V": 6.9, "PBE0-D3(BJ)": 6.9, "r²SCAN-D4": 6.9, "ωB97M(2)": 6.9, "CCSD(T)": 6.4}, "spread_across_methods_in_powers_of_ten": 0.5, "at the cap that the reactants' meeting sets": ["ωB97M-V", "PBE0-D3(BJ)", "r²SCAN-D4"]}, "300 °C": {"log10_of_the_rate_per_s": {"ωB97M-V": 6.2, "PBE0-D3(BJ)": 6.3, "r²SCAN-D4": 6.9, "ωB97M(2)": 6.0, "CCSD(T)": 5.7}, "spread_across_methods_in_powers_of_ten": 1.2, "in_ωB97M-V": {"set_by": "the saddle", "ΔH_kJ_per_mol": -53, "log10_of_the_prefactor_of_exp(−ΔH/RT)_per_s": 1.3}}, "400 °C": {"log10_of_the_rate_per_s": {"ωB97M-V": 5.5, "PBE0-D3(BJ)": 5.7, "r²SCAN-D4": 6.1, "ωB97M(2)": 5.4, "CCSD(T)": 5.1}, "spread_across_methods_in_powers_of_ten": 1.0, "in_ωB97M-V": {"set_by": "the saddle", "ΔH_kJ_per_mol": -53, "log10_of_the_prefactor_of_exp(−ΔH/RT)_per_s": 1.4}}}, "species": [{"species": "HfCp(NMe2)3", "name": "(cyclopentadienyl)tris(dimethylamido)hafnium", "formula": "C11H23HfN3", "spin": "singlet", "starts_relaxed": {"by the learned potential": 44, "by DFT, until clearly higher": 1}, "in_PBE0-D3(BJ)": {"bonds_to_the_centre": [{"ligand": "Cp", "count": 1, "binds": "by 5 of its 5 possible donor atoms", "distances_Å": {"Hf–C": [2.515, 2.531, 2.541, 2.555, 2.555]}, "sum_of_those_bonds'_orders": 1.02, "ligand's_intrinsic_charge_e": -0.39}, {"ligand": "NMe2", "count": 3, "distances_Å": {"Hf–N": 2.044}, "bond_order": 0.98, "relaxed_force_constant_N_per_m": 293, "ligand's_intrinsic_charge_e": -0.31}], "angles_degrees": {"Cp–Hf–N": [112, 116, 118], "N–Hf–N": [102, 103, 105]}, "centre's_charge_e": {"intrinsic": 1.34, "Bader": 2.39}, "dipole_moment_D": 0.19, "highest_filled_level_eV": -5.57, "orbital_gap_eV": 5.29, "zero_point_energy_kJ_per_mol": 862.3, "entropy_at_298_K_J_per_mol_K": 610, "strongest_harmonic_infrared_bands_[cm⁻¹,km/mol]": [[992, 345], [1286, 141], [2955, 401], [2964, 403], [2994, 210]], "atoms_Å": "Hf 0.000 0.000 0.000; C 1.591 1.993 -0.160; C 2.215 0.937 -0.863; C 1.432 0.645 -1.997; C 0.316 1.507 -1.988; C 0.419 2.345 -0.854; H 1.942 2.438 0.759; H 3.131 0.439 -0.586; H 1.637 -0.121 -2.729; H -0.480 1.530 -2.718; H -0.286 3.110 -0.569; C -0.023 -1.059 2.782; N 0.843 -0.414 1.815; C 2.146 -0.202 2.388; H 0.371 -2.041 3.083; H -0.124 -0.457 3.697; H -1.024 -1.212 2.374; H 2.816 0.292 1.687; H 2.092 0.417 3.296; H 2.616 -1.153 2.682; C -0.749 -1.980 -2.220; N -0.263 -1.824 -0.874; C 0.081 -3.098 -0.294; H -1.024 -1.017 -2.659; H 0.000 -2.445 -2.880; H -1.646 -2.616 -2.254; H 0.857 -3.615 -0.878; H 0.458 -2.973 0.722; H -0.790 -3.770 -0.252; C -2.194 1.663 1.295; N -1.924 0.501 0.488; C -3.140 -0.133 0.053; H -2.802 1.408 2.176; H -1.268 2.110 1.667; H -2.741 2.442 0.741; H -2.921 -1.028 -0.531; H -3.758 0.536 -0.567; H -3.764 -0.437 0.908"}}, {"species": "HF", "name": "hydrogen fluoride", "formula": "HF", "smiles": "F", "spin": "singlet"}, {"species": "HfCpF(NMe2)2", "name": "(cyclopentadienyl)bis(dimethylamido)fluorohafnium", "formula": "C9H17FHfN2", "spin": "singlet", "starts_relaxed": {"by the learned potential": 32, "by DFT, until clearly higher": 1}, "in_PBE0-D3(BJ)": {"bonds_to_the_centre": [{"ligand": "Cp", "count": 1, "binds": "by 5 of its 5 possible donor atoms", "distances_Å": {"Hf–C": [2.488, 2.496, 2.522, 2.532, 2.549]}, "sum_of_those_bonds'_orders": 1.09, "ligand's_intrinsic_charge_e": -0.35}, {"ligand": "F", "count": 1, "distances_Å": {"Hf–F": 1.933}, "bond_order": 0.77, "relaxed_force_constant_N_per_m": 342, "ligand's_intrinsic_charge_e": -0.53}, {"ligand": "NMe2", "count": 1, "distances_Å": {"Hf–N": 2.021}, "bond_order": 1.01, "relaxed_force_constant_N_per_m": 312, "ligand's_intrinsic_charge_e": -0.27}, {"ligand": "NMe2", "count": 1, "distances_Å": {"Hf–N": 2.033}, "bond_order": 0.95, "relaxed_force_constant_N_per_m": 304, "ligand's_intrinsic_charge_e": -0.32}], "angles_degrees": {"Cp–Hf–F": [114], "Cp–Hf–N": [111, 118], "F–Hf–N": [103, 108], "N–Hf–N": [102]}, "centre's_charge_e": {"intrinsic": 1.47, "Bader": 2.46}, "dipole_moment_D": 1.97, "highest_filled_level_eV": -5.9, "orbital_gap_eV": 5.58, "zero_point_energy_kJ_per_mol": 654.3, "entropy_at_298_K_J_per_mol_K": 544, "strongest_harmonic_infrared_bands_[cm⁻¹,km/mol]": [[815, 125], [982, 141], [998, 111], [2960, 256], [2976, 192]], "atoms_Å": "Hf 0.000 0.000 0.000; C -1.276 0.227 -2.133; C 0.057 0.537 -2.464; C 0.402 1.746 -1.814; C -0.715 2.178 -1.077; C -1.751 1.235 -1.263; H -1.830 -0.637 -2.465; H 0.702 -0.050 -3.100; H 1.360 2.240 -1.858; H -0.762 3.050 -0.443; H -2.734 1.278 -0.818; F -0.370 0.835 1.704; C 3.089 -0.194 -0.987; N 1.982 -0.383 -0.092; C 2.415 -0.979 1.159; H 3.582 -1.149 -1.222; H 2.764 0.250 -1.927; H 3.856 0.462 -0.551; H 2.861 -1.970 1.000; H 1.574 -1.116 1.849; H 3.156 -0.352 1.672; C -0.232 -3.126 -0.183; N -0.778 -1.863 0.236; C -2.147 -1.980 0.673; H 0.808 -3.011 -0.493; H -0.789 -3.557 -1.029; H -0.263 -3.866 0.630; H -2.541 -1.013 1.006; H -2.240 -2.667 1.526; H -2.810 -2.353 -0.123"}}, {"species": "HNMe2", "name": "dimethylamine", "formula": "C2H7N", "smiles": "CNC", "spin": "singlet"}], "run_times": ["search over shapes, conformers and spins, with the learned potential OrbMol-v2, 4 runs (2 to 38 atoms): 10 to 651 s each on 4 vCPUs (AMD EPYC).", "PBE0-D3(BJ) relaxations and vibrations, in the DFT code, 2 runs (30 to 38 atoms): 295 to 470 s each on 16 vCPUs (AMD EPYC).", "single points in four functionals, with PBE0's charges and bond orders, in the DFT code, 3 runs (30 to 40 atoms): 184 to 259 s each on 16 vCPUs (AMD EPYC).", "PBE0-D3(BJ) relaxations and vibrations, in the DFT code, 2 runs (2 to 10 atoms): 4 to 17 s each on 4 vCPUs (AMD EPYC).", "single points in four functionals, with PBE0's charges and bond orders, in the DFT code, 2 runs (2 to 10 atoms): 9 to 28 s each on 4 vCPUs (AMD EPYC).", "PBE0 single points without and with spin–orbit coupling, in the DFT code, 3 runs (30 to 40 atoms): 12 to 22 s each on 16 vCPUs (AMD EPYC).", "CCSD(T) in a triple-zeta basis, and MP2 in a quadruple-zeta one, in the DFT code, 3 runs (30 to 40 atoms): 83 to 191 s each on one H200.", "PBE0 single points without and with spin–orbit coupling, in the DFT code, 2 runs (2 to 10 atoms): 3 to 4 s each on 4 vCPUs (AMD EPYC).", "CCSD(T) in a triple-zeta basis, and MP2 in a quadruple-zeta one, in the DFT code (2 atoms): 3 s on 4 vCPUs (AMD EPYC).", "CCSD(T) in a triple-zeta basis, and MP2 in a quadruple-zeta one, in the DFT code (10 atoms): 11 s on 8 vCPUs (AMD EPYC).", "search for the saddle point, with the learned potential OrbMol-v2 (40 atoms): 1,434 s on 4 vCPUs (Intel Xeon).", "PBE0-D3(BJ) saddle search and vibrations, in the DFT code (40 atoms): 454 s on 16 vCPUs (AMD EPYC)."]}